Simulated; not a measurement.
{"formula": "Mg3SnSe4", "space_group": "I-42m", "property": "electric field gradients and quadrupole couplings", "method": {"name": "r²SCAN+rVV10", "program": "dft", "known_error": "In our tests on 74 crystals, 83 quadrupole couplings of various elements lay typically 10% from the measured ones, and within 25% four times in five, though small ones can be far off."}, "notes": ["The gradients are for atoms at rest. Vzz is the tensor's principal value of largest size. A coupling is the size of eQVzz/h, for the isotope's tabulated quadrupole moment Q (Stone, IAEA, INDC(NDS)-0833, 2021). A site's number counts its element's sites in the structure's order.", "Spin–orbit coupling is left out, which can move the gradients at and beside Sn. In our tests it moved some heavy elements' by next to nothing, and Bi's in Bi₂Se₃ by over half.", "The remaining notes are on the crystal's structure and ground state.", "The gap in r²SCAN+rVV10 is typically 20 to 30% too narrow, by our tests."], "caution": "Some of these results are doubtful; see the notes after them.", "structure": {"cell": {"a": 6.158, "c": 12.08}, "sites": [["Mg", "2a", 0, 0, 0], ["Mg", "4d", 0, 0.5, 0.25], ["Sn", "2b", 0, 0, 0.5], ["Se", "8i", 0.2265, 0.2265, 0.1355]], "relaxed_in": "r²SCAN+rVV10", "starting_structure": "a calculated one from the Alexandria database"}, "values": {"sites": {"Mg1": {"Vzz_1e21_V_per_m2": -0.77, "asymmetry": 0.0, "Vzz_axis": "along c", "isotope": "25Mg", "quadrupole_coupling_size_MHz": 3.69, "highest_NQR_line_MHz": 1.11}, "Mg2": {"Vzz_1e21_V_per_m2": 0.53, "asymmetry": 0.0, "Vzz_axis": "along c", "isotope": "25Mg", "quadrupole_coupling_size_MHz": 2.56, "highest_NQR_line_MHz": 0.769}, "Sn": {"Vzz_1e21_V_per_m2": 0.22, "asymmetry": 0.0}, "Se": {"Vzz_1e21_V_per_m2": 3.16, "asymmetry": 0.92}}}, "ground_state": {"method": "r²SCAN+rVV10", "program": "dft", "energy_above_hull_meV_per_atom": 151, "magnetic_order": "none"}, "notes_on_the_results": {"notes": ["Where the asymmetry is near 1, Vzz's sign and axis say little."]}, "run_times": {"this_property": ["r²SCAN+rVV10 single point with electric field gradients (8 atoms, 200 k-points): 19 s on 4 vCPUs (AMD EPYC)."]}}